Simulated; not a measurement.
{"material": "amorphous Sn₇₀Si₃₀ oxide", "nominal_atomic_percent": {"O": 66.67, "Si": 10.0, "Sn": 23.33}, "how_its_cells_were_made": "The learned potential PET-MAD-S 1.6 cooled 6 melts of about 100 atoms (starting temperature 3400 to 4100 K) at 75 to 90 K/ps, with its pressure corrected to DFT's, to 45% of their starting temperature, and then to 300 K in a few ps. VASP, in r²SCAN+rVV10 without spin, then relaxed each glass's atoms and volume at 0 K. Springs kept the hot anions from pairing. So fast a quench leaves more disorder than a real glass has, and the composition may really crystallise or unmix.", "cell": "Number 2 of 6. One cell's values scatter about the glass's.", "atoms_in_the_cell": {"O": 66, "Si": 10, "Sn": 23}, "structure": {"method": "A learned potential's quench, last relaxed in r²SCAN+rVV10 by our DFT code.", "cubic_cell_side_angstrom": 10.78, "positions_angstrom": {"O": [[8.57, 7.86, 1.56], [6.3, 4.85, 8.28], [8.78, 0.94, 9.98], [9.35, 4.1, 5.88], [3.01, 2.44, 3.7], [10.09, 7.25, 5.56], [8.37, 10.14, 2.75], [3.95, 6.55, 8.19], [5.34, 2.03, 7.43], [10.63, 7.7, 10.04], [5.39, 6.53, 3.23], [2.65, 7.22, 2.11], [9.86, 3.3, 0.01], [7.42, 9.73, 0.07], [4.26, 9.83, 10.69], [1.19, 4.62, 6.07], [5.88, 2.35, 4.7], [0.01, 5.88, 1.68], [4.16, 2.0, 1.05], [6.13, 8.28, 8.8], [4.77, 0.37, 3.09], [2.44, 8.02, 10.1], [10.07, 10.02, 4.91], [10.31, 10.31, 7.62], [7.46, 10.6, 8.01], [0.21, 1.94, 9.02], [5.61, 4.16, 2.5], [8.1, 5.2, 1.59], [3.36, 4.74, 0.92], [8.06, 3.64, 3.58], [3.68, 1.31, 5.76], [1.44, 3.31, 1.77], [7.74, 7.22, 4.27], [0.32, 3.3, 4.07], [7.86, 6.3, 6.74], [2.15, 7.04, 5.26], [6.93, 3.52, 0.01], [2.86, 1.36, 8.26], [8.27, 6.05, 9.76], [5.4, 6.68, 0.29], [1.11, 7.88, 7.62], [8.11, 1.22, 5.19], [3.81, 4.85, 5.84], [1.85, 10.26, 5.92], [2.69, 9.86, 2.1], [1.22, 9.96, 9.26], [7.84, 2.99, 7.67], [6.9, 1.42, 1.92], [5.43, 7.65, 5.97], [4.48, 10.23, 7.48], [0.1, 10.13, 1.05], [0.28, 2.05, 6.33], [9.73, 1.64, 2.0], [8.05, 8.79, 6.39], [1.51, 4.07, 9.87], [6.15, 9.17, 2.18], [6.2, 9.95, 5.03], [0.96, 8.79, 3.6], [2.61, 4.95, 3.76], [6.27, 4.79, 5.26], [1.23, 0.91, 3.38], [3.59, 8.93, 4.12], [1.74, 1.21, 0.23], [10.27, 4.55, 8.38], [4.49, 3.65, 9.75], [6.16, 0.95, 9.94]], "Si": [[2.33, 5.47, 5.32], [0.07, 3.5, 5.67], [8.52, 7.35, 5.71], [7.51, 0.05, 9.66], [1.04, 8.27, 9.15], [0.05, 3.53, 9.46], [4.12, 1.01, 7.27], [1.44, 2.56, 3.19], [2.44, 8.51, 2.98], [7.69, 9.16, 1.59]], "Sn": [[3.06, 0.26, 4.25], [8.89, 10.64, 6.4], [4.47, 7.74, 9.7], [2.83, 2.94, 10.78], [0.82, 8.5, 5.75], [7.58, 3.18, 5.58], [2.25, 10.03, 0.2], [6.11, 9.21, 7.1], [7.11, 5.49, 3.33], [5.58, 8.29, 4.0], [10.39, 10.43, 2.99], [8.39, 5.0, 8.13], [10.47, 1.17, 0.14], [1.11, 0.71, 7.58], [6.17, 2.86, 8.97], [9.45, 6.53, 0.41], [4.5, 3.75, 4.15], [6.66, 0.7, 3.78], [5.26, 0.42, 1.04], [5.34, 4.76, 0.54], [8.3, 3.1, 1.56], [1.84, 5.42, 1.93], [5.29, 5.88, 6.91]]}}, "density": {"method": "The volume that VASP's r²SCAN+rVV10 gave after the learned potential's quench.", "known_error": "It was 4% from the measured density (root mean square) in 45 oxide glasses and dense films.", "g_per_cm3": 5.39}, "thermal_conductivity": {"method": "Calculated by the harmonic theory of Allen and Feldman, in r²SCAN+rVV10 without spin, by our plane-wave PAW DFT code. That relaxed the cell's atoms again at its volume, to 0.003 eV/Å, and found its force constants by perturbation theory, at 500 eV and Γ. They were interpolated to 4×4×4 wavevectors, with the long-ranged forces of the Born charges. A mode's diffusivity sums its couplings to the others by the heat flux, and we gave that sum's delta function a Gaussian's standard deviation of 1.2 meV, which is four spacings of the lower half of the modes. The modes have Bose–Einstein statistics, and the structure is frozen at every temperature. Anharmonicity, the long free paths of sound waves, any electrons' heat and a film's interfaces are left out.", "known_error": "It usually reads low, and it failed its check on films. For about 55 bulk oxide glasses at room temperature, it gave a median 0.8 of the measured value, and 0.65 to 1.1 for eight in ten. About a quarter of those were measured as diffusivities, which we multiplied by our own heat capacities. For 19 oxide and nitride films the median was 0.8 too, but that range was 0.5 to 1.6, and it predicted the changes between one laboratory's films no better than assuming none. In–Zn and In–Ga–Zn oxides read 0.45 to 0.75, and no oxide of Hf or Zr could be checked. Other temperatures are nearly unchecked, and the cold values can be much lower still, as Si₃N₄'s was at 100 K.", "cautions": ["Some of these results are doubtful; see the notes after them."], "at_300_k_w_per_m_k": 0.693, "along_x_y_and_z_at_300_k_w_per_m_k": [0.704, 0.651, 0.725], "by_temperature_w_per_m_k": {"100 K": 0.4, "150 K": 0.521, "200 K": 0.6, "250 K": 0.655, "300 K": 0.693, "400 K": 0.742, "500 K": 0.77, "600 K": 0.787}, "notes_on_the_results": {"cautions": ["In this cell, some interpolated modes away from Γ are imaginary, and are left out."]}}, "dielectric_response": {"method": "Perturbation theory in r²SCAN+rVV10 by our DFT code, on a shifted 2×2×2 mesh, with the ions' part from the harmonic modes at Γ. One soft mode can dominate that part in a cell.", "known_error": "These weren't themselves checked against measurements. In 356 oxide cells both constants were a median 2% above those of a method in VASP, whose static constant erred by about 25% against measured oxides. That one was 1.6 to 1.8 times too high for five of nine films with much La or Zr, and only 0.4 to 0.6 of the four highest measured constants, those of Nb₂O₅, SrTa₂O₆, LaLuO₃ and a bismuth borate.", "electronic_dielectric_constant": 3.71, "static_dielectric_constant": 15.0, "mean_born_charges_e": {"O": -1.94, "Si": 3.4, "Sn": 4.09}}, "run_times": ["r²SCAN+rVV10 relaxation, perturbation theory with a field and Allen–Feldman sums in our DFT code (99 atoms): 579 s on 16 vCPUs (AMD EPYC)."]}